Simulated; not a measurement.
{"material": "amorphous B₀.₇Ca₀.₃O₁.₃₅ on GaN", "family": "amorphous insulators on GaN and silicon carbide", "design": {"channel": "GaN", "host": "B", "guest": "Ca", "share": 0.3, "nitrogen": 0}, "what": "one periodic stack of amorphous B₀.₇Ca₀.₃O₁.₃₅ and GaN(0001), with two interfaces", "formula": "Ca17Ga120B40H18N120O86", "method": "Quenched from the melt with the learned potential PET-MAD, and partly relaxed in r²SCAN with the channel's inner planes held. The barriers use this stack's line-up, HSE06 edges for the channel, and dielectric-dependent PBE0 edges for the vibrating glass. The channel is two mirrored halves, whose backs are capped with hydrogen and face each other across a gap.", "check_against_measurements": {"summary": "Barriers for holes were compared with 18 photoemission values from three groups, mostly of simple oxides on GaN. A change of insulator within one group's values was 0.63 eV off, against 1.03 eV for predicting no change, but among the metal oxides alone it was hardly better than predicting no change. Barriers for electrons failed the same check (1.6 eV off, no better than no change), and oxynitrides, the interface's own dipole and the other properties are unchecked.", "properties": {"barrier for holes": {"bar": "missed, with an error in a change of 0.63 eV, where 0.5 was allowed and predicting no change gives 1.03", "least_change_taken_as_resolved": "0.65 eV"}}, "failed": {"barrier for electrons": "an error in a change of 1.63 eV, against a bar of 0.50 and 1.60 for predicting no change"}}, "known_limit": "Against 12 measured cases on GaN and SiC, ten of this method's conduction edges were within about 0.8 eV, as often high as low. MgO's was about 3 eV too low, and that of an oxide of Al and Ti 1.5 eV too high. So a change in the barrier for electrons between insulators was no better than predicting none.", "caveats": ["By our own rule, a cell is partly crystallised if its cations' strongest Bragg peak is over half a perfect crystal's. Glassy ones have 0.15 to 0.4 of it, and some lie between.", "The hybrid's gaps of these glasses can miss those of real films by about 2 eV either way. Silica's is 9.9 eV against a measured 8.9 (Afanas'ev and Stesmans, 2000), and MgO's barriers on GaN are 2.3 eV for holes and 0.1 for electrons, against a measured 1.2 and 2.8 (Supardan and colleagues, 2019)."], "quench_ps": 13.8, "partly_crystallised": false, "strongest_bragg_peak_of_the_cations": 0.187, "barriers_ev": {"electrons": 3.588, "holes": 1.547}, "r2scan_gap_at_one_k_point_ev": 1.504, "largest_force_left_ev_angstrom": 0.153, "structure_from_learned_potential": {"lattice_angstrom": [[9.567, 5.524, 0.0], [-9.567, 5.524, 0.0], [0.0, 0.0, 50.271]], "sites_fractional": [["Ga", 0.0018, 0.5025, 0.5583], ["Ga", 0.1682, 0.8335, 0.5585], ["Ga", 0.0023, 0.0052, 0.5576], ["Ga", 0.168, 0.3311, 0.558], ["Ga", 0.3304, 0.6658, 0.5578], ["Ga", 0.3256, 0.1646, 0.5582], ["Ga", 0.5007, 0.5031, 0.5578], ["Ga", 0.6691, 0.8337, 0.5577], ["Ga", 0.4987, 0.0049, 0.5583], ["Ga", 0.6686, 0.3354, 0.5577], ["Ga", 0.8332, 0.6672, 0.5564], ["Ga", 0.8305, 0.1666, 0.5568], ["N", 0.1664, 0.6666, 0.5439], ["N", 0.332, 0.0007, 0.5456], ["N", 0.1659, 0.1673, 0.543], ["N", 0.334, 0.5015, 0.5456], ["N", 0.5003, 0.8355, 0.5473], ["N", 0.4989, 0.3337, 0.547], ["N", 0.6663, 0.6675, 0.5436], ["N", 0.8324, 0.0005, 0.5452], ["N", 0.6652, 0.1684, 0.5436], ["N", 0.8349, 0.5006, 0.5454], ["N", 0.0012, 0.8353, 0.5463], ["N", 0.0002, 0.3344, 0.5465], ["Ga", 0.1665, 0.6667, 0.5061], ["Ga", 0.3331, 0.0001, 0.5067], ["Ga", 0.1667, 0.1668, 0.5056], ["Ga", 0.3333, 0.5, 0.5066], ["Ga", 0.5001, 0.8338, 0.5071], ["Ga", 0.4996, 0.3331, 0.5071], ["Ga", 0.6664, 0.6667, 0.5057], ["Ga", 0.8335, 1.0, 0.5064], ["Ga", 0.6663, 0.1668, 0.5058], ["Ga", 0.8338, 0.4997, 0.5064], ["Ga", 0.0009, 0.8341, 0.5068], ["Ga", 0.0005, 0.3338, 0.5069], ["N", 0.0, 0.5, 0.4937], ["N", 0.1667, 0.8333, 0.4937], ["N", 0.0, 0.0, 0.4937], ["N", 0.1667, 0.3333, 0.4937], ["N", 0.3333, 0.6667, 0.4937], ["N", 0.3333, 0.1667, 0.4937], ["N", 0.5, 0.5, 0.4937], ["N", 0.6667, 0.8333, 0.4937], ["N", 0.5, 0.0, 0.4937], ["N", 0.6667, 0.3333, 0.4937], ["N", 0.8333, 0.6667, 0.4937], ["N", 0.8333, 0.1667, 0.4937], ["Ga", 0.0, 0.5, 0.4548], ["Ga", 0.1667, 0.8333, 0.4548], ["Ga", 0.0, 0.0, 0.4548], ["Ga", 0.1667, 0.3333, 0.4548], ["Ga", 0.3333, 0.6667, 0.4548], ["Ga", 0.3333, 0.1667, 0.4548], ["Ga", 0.5, 0.5, 0.4548], ["Ga", 0.6667, 0.8333, 0.4548], ["Ga", 0.5, 0.0, 0.4548], ["Ga", 0.6667, 0.3333, 0.4548], ["Ga", 0.8333, 0.6667, 0.4548], ["Ga", 0.8333, 0.1667, 0.4548], ["N", 0.1667, 0.6667, 0.4421], ["N", 0.3333, 1.0, 0.4421], ["N", 0.1667, 0.1667, 0.4421], ["N", 0.3333, 0.5, 0.4421], ["N", 0.5, 0.8333, 0.4421], ["N", 0.5, 0.3333, 0.4421], ["N", 0.6667, 0.6667, 0.4421], ["N", 0.8333, 1.0, 0.4421], ["N", 0.6667, 0.1667, 0.4421], ["N", 0.8333, 0.5, 0.4421], ["N", 0.0, 0.8333, 0.4421], ["N", 1.0, 0.3333, 0.4421], ["Ga", 0.1667, 0.6667, 0.4031], ["Ga", 0.3333, 1.0, 0.4031], ["Ga", 0.1667, 0.1667, 0.4031], ["Ga", 0.3333, 0.5, 0.4031], ["Ga", 0.5, 0.8333, 0.4031], ["Ga", 0.5, 0.3333, 0.4031], ["Ga", 0.6667, 0.6667, 0.4031], ["Ga", 0.8333, 1.0, 0.4031], ["Ga", 0.6667, 0.1667, 0.4031], ["Ga", 0.8333, 0.5, 0.4031], ["Ga", 0.0, 0.8333, 0.4031], ["Ga", 1.0, 0.3333, 0.4031], ["N", 0.0, 0.5, 0.3904], ["N", 0.1667, 0.8333, 0.3904], ["N", 0.0, 0.0, 0.3904], ["N", 0.1667, 0.3333, 0.3904], ["N", 0.3333, 0.6667, 0.3904], ["N", 0.3333, 0.1667, 0.3904], ["N", 0.5, 0.5, 0.3904], ["N", 0.6667, 0.8333, 0.3904], ["N", 0.5, 0.0, 0.3904], ["N", 0.6667, 0.3333, 0.3904], ["N", 0.8333, 0.6667, 0.3904], ["N", 0.8333, 0.1667, 0.3904], ["Ga", 0.0, 0.5, 0.3515], ["Ga", 0.1667, 0.8333, 0.3515], ["Ga", 0.0, 0.0, 0.3515], ["Ga", 0.1667, 0.3333, 0.3515], ["Ga", 0.3333, 0.6667, 0.3515], ["Ga", 0.3333, 0.1667, 0.3515], ["Ga", 0.5, 0.5, 0.3515], ["Ga", 0.6667, 0.8333, 0.3515], ["Ga", 0.5, 0.0, 0.3515], ["Ga", 0.6667, 0.3333, 0.3515], ["Ga", 0.8333, 0.6667, 0.3515], ["Ga", 0.8333, 0.1667, 0.3515], ["N", 0.1667, 0.6667, 0.3387], ["N", 0.3333, 1.0, 0.3387], ["N", 0.1667, 0.1667, 0.3387], ["N", 0.3333, 0.5, 0.3387], ["N", 0.5, 0.8333, 0.3387], ["N", 0.5, 0.3333, 0.3387], ["N", 0.6667, 0.6667, 0.3387], ["N", 0.8333, 1.0, 0.3387], ["N", 0.6667, 0.1667, 0.3387], ["N", 0.8333, 0.5, 0.3387], ["N", 0.0, 0.8333, 0.3387], ["N", 1.0, 0.3333, 0.3387], ["H", 0.3333, 1.0, 0.3185], ["H", 0.1667, 0.1667, 0.3185], ["H", 0.3333, 0.5, 0.3185], ["H", 0.5, 0.8333, 0.3185], ["H", 0.6667, 0.6667, 0.3185], ["H", 0.6667, 0.1667, 0.3185], ["H", 0.8333, 0.5, 0.3185], ["H", 0.0, 0.8333, 0.3185], ["H", 1.0, 0.3333, 0.3185], ["Ga", 0.999, 0.5006, 0.9991], ["Ga", 0.1646, 0.833, 0.0016], ["Ga", 0.9997, 0.995, 0.9974], ["Ga", 0.1642, 0.3351, 0.9989], ["Ga", 0.3354, 0.6692, 0.002], ["Ga", 0.3354, 0.1621, 0.9982], ["Ga", 0.4948, 0.4996, 0.9996], ["Ga", 0.6664, 0.842, 0.9985], ["Ga", 0.4965, 0.0003, 0.0012], ["Ga", 0.6713, 0.3328, 0.9995], ["Ga", 0.8323, 0.6673, 0.0066], ["Ga", 0.8305, 0.1607, 0.9979], ["N", 0.1651, 0.6647, 0.0127], ["N", 0.3303, 0.9991, 0.0143], ["N", 0.1678, 0.1674, 0.0099], ["N", 0.331, 0.4974, 0.0134], ["N", 0.5005, 0.836, 0.0137], ["N", 0.502, 0.3352, 0.0107], ["N", 0.6629, 0.6684, 0.0107], ["N", 0.8378, 0.9989, 0.0124], ["N", 0.6669, 0.1654, 0.0126], ["N", 0.8334, 0.5012, 0.0138], ["N", 0.9973, 0.8327, 0.0144], ["N", 0.9961, 0.3311, 0.0113], ["Ga", 0.1662, 0.6662, 0.0516], ["Ga", 0.3335, 0.0004, 0.0521], ["Ga", 0.1669, 0.1666, 0.0502], ["Ga", 0.3324, 0.499, 0.0519], ["Ga", 0.5004, 0.8342, 0.052], ["Ga", 0.5001, 0.333, 0.0507], ["Ga", 0.6644, 0.6674, 0.0517], ["Ga", 0.8346, 0.0002, 0.0509], ["Ga", 0.6673, 0.1661, 0.0513], ["Ga", 0.8336, 0.4987, 0.0525], ["Ga", 0.0013, 0.8354, 0.0527], ["Ga", 0.9992, 0.3323, 0.0508], ["N", 0.0, 0.5, 0.0644], ["N", 0.1667, 0.8333, 0.0644], ["N", 0.0, 0.0, 0.0644], ["N", 0.1667, 0.3333, 0.0644], ["N", 0.3333, 0.6667, 0.0644], ["N", 0.3333, 0.1667, 0.0644], ["N", 0.5, 0.5, 0.0644], ["N", 0.6667, 0.8333, 0.0644], ["N", 0.5, 0.0, 0.0644], ["N", 0.6667, 0.3333, 0.0644], ["N", 0.8333, 0.6667, 0.0644], ["N", 0.8333, 0.1667, 0.0644], ["Ga", 0.0, 0.5, 0.1033], ["Ga", 0.1667, 0.8333, 0.1033], ["Ga", 0.0, 0.0, 0.1033], ["Ga", 0.1667, 0.3333, 0.1033], ["Ga", 0.3333, 0.6667, 0.1033], ["Ga", 0.3333, 0.1667, 0.1033], ["Ga", 0.5, 0.5, 0.1033], ["Ga", 0.6667, 0.8333, 0.1033], ["Ga", 0.5, 0.0, 0.1033], ["Ga", 0.6667, 0.3333, 0.1033], ["Ga", 0.8333, 0.6667, 0.1033], ["Ga", 0.8333, 0.1667, 0.1033], ["N", 0.1667, 0.6667, 0.1161], ["N", 0.3333, 1.0, 0.1161], ["N", 0.1667, 0.1667, 0.1161], ["N", 0.3333, 0.5, 0.1161], ["N", 0.5, 0.8333, 0.1161], ["N", 0.5, 0.3333, 0.1161], ["N", 0.6667, 0.6667, 0.1161], ["N", 0.8333, 1.0, 0.1161], ["N", 0.6667, 0.1667, 0.1161], ["N", 0.8333, 0.5, 0.1161], ["N", 0.0, 0.8333, 0.1161], ["N", 1.0, 0.3333, 0.1161], ["Ga", 0.1667, 0.6667, 0.155], ["Ga", 0.3333, 1.0, 0.155], ["Ga", 0.1667, 0.1667, 0.155], ["Ga", 0.3333, 0.5, 0.155], ["Ga", 0.5, 0.8333, 0.155], ["Ga", 0.5, 0.3333, 0.155], ["Ga", 0.6667, 0.6667, 0.155], ["Ga", 0.8333, 1.0, 0.155], ["Ga", 0.6667, 0.1667, 0.155], ["Ga", 0.8333, 0.5, 0.155], ["Ga", 0.0, 0.8333, 0.155], ["Ga", 1.0, 0.3333, 0.155], ["N", 0.0, 0.5, 0.1677], ["N", 0.1667, 0.8333, 0.1677], ["N", 0.0, 0.0, 0.1677], ["N", 0.1667, 0.3333, 0.1677], ["N", 0.3333, 0.6667, 0.1677], ["N", 0.3333, 0.1667, 0.1677], ["N", 0.5, 0.5, 0.1677], ["N", 0.6667, 0.8333, 0.1677], ["N", 0.5, 0.0, 0.1677], ["N", 0.6667, 0.3333, 0.1677], ["N", 0.8333, 0.6667, 0.1677], ["N", 0.8333, 0.1667, 0.1677], ["Ga", 0.0, 0.5, 0.2067], ["Ga", 0.1667, 0.8333, 0.2067], ["Ga", 0.0, 0.0, 0.2067], ["Ga", 0.1667, 0.3333, 0.2067], ["Ga", 0.3333, 0.6667, 0.2067], ["Ga", 0.3333, 0.1667, 0.2067], ["Ga", 0.5, 0.5, 0.2067], ["Ga", 0.6667, 0.8333, 0.2067], ["Ga", 0.5, 0.0, 0.2067], ["Ga", 0.6667, 0.3333, 0.2067], ["Ga", 0.8333, 0.6667, 0.2067], ["Ga", 0.8333, 0.1667, 0.2067], ["N", 0.1667, 0.6667, 0.2194], ["N", 0.3333, 1.0, 0.2194], ["N", 0.1667, 0.1667, 0.2194], ["N", 0.3333, 0.5, 0.2194], ["N", 0.5, 0.8333, 0.2194], ["N", 0.5, 0.3333, 0.2194], ["N", 0.6667, 0.6667, 0.2194], ["N", 0.8333, 1.0, 0.2194], ["N", 0.6667, 0.1667, 0.2194], ["N", 0.8333, 0.5, 0.2194], ["N", 0.0, 0.8333, 0.2194], ["N", 1.0, 0.3333, 0.2194], ["H", 0.3333, 1.0, 0.2397], ["H", 0.1667, 0.1667, 0.2397], ["H", 0.3333, 0.5, 0.2397], ["H", 0.5, 0.8333, 0.2397], ["H", 0.6667, 0.6667, 0.2397], ["H", 0.6667, 0.1667, 0.2397], ["H", 0.8333, 0.5, 0.2397], ["H", 0.0, 0.8333, 0.2397], ["H", 1.0, 0.3333, 0.2397], ["O", 0.3599, 0.8811, 0.7586], ["B", 0.3421, 0.6774, 0.6708], ["B", 0.2976, 0.6056, 0.74], ["O", 0.1626, 0.5614, 0.7489], ["O", 0.0036, 0.4583, 0.6558], ["B", 0.6566, 0.4036, 0.6742], ["B", 0.5008, 0.9396, 0.651], ["B", 0.2147, 0.8726, 0.9196], ["O", 0.3756, 0.7285, 0.7283], ["O", 0.0218, 0.0505, 0.5928], ["O", 0.8286, 0.7412, 0.8168], ["O", 0.7366, 0.3091, 0.835], ["O", 0.987, 0.7612, 0.7795], ["Ca", 0.8689, 0.5511, 0.6271], ["O", 0.8308, 0.4785, 0.9261], ["B", 0.0813, 0.8997, 0.9517], ["O", 0.7828, 0.1331, 0.8525], ["B", 0.2312, 0.0428, 0.7996], ["B", 0.7938, 0.2696, 0.8547], ["O", 0.2122, 0.7606, 0.9093], ["O", 0.5183, 0.1239, 0.7676], ["O", 0.1249, 0.9423, 0.6424], ["B", 0.9776, 0.8722, 0.644], ["O", 0.2921, 0.523, 0.9275], ["B", 0.914, 0.9655, 0.8571], ["B", 0.2359, 0.3137, 0.6388], ["O", 0.9982, 0.0678, 0.8736], ["O", 0.1159, 0.9479, 0.7022], ["O", 0.2071, 0.627, 0.6812], ["B", 0.7019, 0.4635, 0.921], ["O", 0.4103, 0.6085, 0.6721], ["O", 0.0059, 0.9565, 0.9621], ["B", 0.3036, 0.4283, 0.7652], ["O", 0.3502, 0.9873, 0.9268], ["O", 0.1332, 0.0089, 0.8181], ["B", 0.7261, 0.9789, 0.7058], ["O", 0.8686, 0.8266, 0.8616], ["O", 0.3735, 0.371, 0.6409], ["O", 0.5284, 0.0682, 0.5939], ["Ca", 0.0486, 0.5264, 0.8963], ["O", 0.6309, 0.9687, 0.6455], ["B", 0.1639, 0.4051, 0.934], ["B", 0.1587, 0.1656, 0.6], ["B", 0.8185, 0.0875, 0.8298], ["Ca", 0.8746, 0.1512, 0.8984], ["O", 0.4534, 0.506, 0.9613], ["O", 0.1715, 0.3903, 0.6456], ["O", 0.9565, 0.3998, 0.7704], ["O", 0.1866, 0.7973, 0.5937], ["O", 0.5781, 0.4152, 0.7325], ["O", 0.018, 0.6629, 0.6719], ["B", 0.1689, 0.6667, 0.5957], ["O", 0.9841, 0.1088, 0.7483], ["O", 0.6895, 0.3103, 0.5947], ["O", 0.9205, 0.2243, 0.6453], ["O", 0.649, 0.5203, 0.9393], ["O", 0.3595, 0.1406, 0.9627], ["Ca", 0.8279, 0.0155, 0.6224], ["O", 0.8206, 0.1252, 0.9623], ["B", 0.638, 0.4404, 0.7555], ["O", 0.3262, 0.1772, 0.7115], ["B", 0.0529, 0.1945, 0.7302], ["O", 0.7199, 0.351, 0.9646], ["O", 0.1523, 0.1725, 0.6306], ["B", 0.1408, 0.4012, 0.8438], ["O", 0.1944, 0.3967, 0.9625], ["O", 0.4218, 0.3735, 0.9218], ["O", 0.385, 0.7982, 0.6546], ["O", 0.1987, 0.1438, 0.6734], ["B", 0.356, 0.2829, 0.7945], ["O", 0.9601, 0.9822, 0.6546], ["O", 0.3531, 0.5194, 0.7438], ["O", 0.1517, 0.5005, 0.8575], ["O", 0.2837, 0.6452, 0.5946], ["O", 0.7585, 0.8857, 0.7047], ["Ca", 0.8862, 0.7817, 0.693], ["B", 0.7255, 0.002, 0.9498], ["B", 0.076, 0.5837, 0.6701], ["Ca", 0.3467, 0.3881, 0.6931], ["O", 0.8668, 0.9942, 0.8331], ["O", 0.3567, 0.6598, 0.9663], ["B", 0.372, 0.852, 0.7325], ["Ca", 0.9583, 0.5929, 0.7521], ["O", 0.8157, 0.585, 0.7201], ["Ca", 0.4045, 0.5849, 0.6261], ["O", 0.0334, 0.55, 0.5949], ["O", 0.3933, 0.399, 0.7777], ["O", 0.6551, 0.8736, 0.9634], ["O", 0.6951, 0.0756, 0.7061], ["O", 0.1238, 0.2868, 0.713], ["B", 0.3883, 0.0442, 0.9524], ["O", 0.1024, 0.8942, 0.9247], ["O", 0.9726, 0.502, 0.9632], ["O", 0.3801, 0.9287, 0.7116], ["O", 0.0528, 0.3407, 0.9194], ["O", 0.4041, 0.2784, 0.878], ["O", 0.8734, 0.7445, 0.6422], ["O", 0.1868, 0.3047, 0.5929], ["B", 0.2091, 0.0846, 0.6983], ["O", 0.6768, 0.6009, 0.8512], ["O", 0.7157, 0.4576, 0.7748], ["O", 0.1436, 0.84, 0.9665], ["B", 0.0876, 0.4388, 0.7648], ["Ca", 0.5083, 0.1522, 0.7223], ["O", 0.622, 0.3928, 0.8996], ["B", 0.7849, 0.7183, 0.845], ["O", 0.3096, 0.9814, 0.7943], ["B", 0.1144, 0.0663, 0.6519], ["O", 0.6889, 0.9983, 0.924], ["O", 0.6637, 0.368, 0.6493], ["B", 0.4002, 0.0026, 0.7734], ["O", 0.5395, 0.5588, 0.5941], ["B", 0.0298, 0.3497, 0.6485], ["B", 0.6662, 0.1738, 0.5948], ["O", 0.8584, 0.3362, 0.8772], ["B", 0.3312, 0.5345, 0.9551], ["O", 0.6968, 0.8043, 0.5942], ["B", 0.6767, 0.6696, 0.5949], ["O", 0.8204, 0.1304, 0.8049], ["Ca", 0.587, 0.3798, 0.8477], ["O", 0.4674, 0.0435, 0.6548], ["O", 0.6311, 0.5037, 0.6858], ["O", 0.7749, 0.1465, 0.5926], ["B", 0.8428, 0.4418, 0.9527], ["O", 0.4076, 0.2892, 0.8184], ["Ca", 0.213, 0.1648, 0.8528], ["Ca", 0.4511, 0.2033, 0.6255], ["O", 0.1332, 0.2991, 0.8307], ["Ca", 0.2386, 0.8746, 0.6754], ["Ca", 0.0228, 0.1296, 0.7938], ["B", 0.5076, 0.4643, 0.9402], ["O", 0.2795, 0.1467, 0.5937], ["Ca", 0.7336, 0.2586, 0.7913], ["B", 0.4755, 0.3429, 0.8994], ["O", 0.4654, 0.9937, 0.9652], ["O", 0.1663, 0.3787, 0.7737], ["Ca", 0.7221, 0.1884, 0.666], ["O", 0.2554, 0.1586, 0.7828], ["Ca", 0.4473, 0.8342, 0.9321], ["B", 0.6932, 0.48, 0.7103], ["O", 0.6895, 0.3484, 0.6968], ["O", 0.7843, 0.6413, 0.5924], ["B", 0.9171, 0.7571, 0.7993]]}, "structure_after_r2scan": {"lattice_angstrom": [[9.567, 5.524, 0.0], [-9.567, 5.524, 0.0], [0.0, 0.0, 50.271]], "sites_fractional": [["Ga", 0.0009, 0.5007, 0.5579], ["Ga", 0.1672, 0.8314, 0.5587], ["Ga", 0.0014, 0.0046, 0.5572], ["Ga", 0.1672, 0.3296, 0.5585], ["Ga", 0.3294, 0.6644, 0.5582], ["Ga", 0.3246, 0.1633, 0.5592], ["Ga", 0.5008, 0.5026, 0.5576], ["Ga", 0.6685, 0.8322, 0.5581], ["Ga", 0.4977, 0.0033, 0.5588], ["Ga", 0.667, 0.3337, 0.5579], ["Ga", 0.8322, 0.6659, 0.5577], ["Ga", 0.8297, 0.1651, 0.5571], ["N", 0.1657, 0.6653, 0.5438], ["N", 0.3311, 0.9999, 0.546], ["N", 0.167, 0.1677, 0.5432], ["N", 0.3332, 0.5003, 0.5458], ["N", 0.4994, 0.8343, 0.5475], ["N", 0.498, 0.3322, 0.5471], ["N", 0.6668, 0.6667, 0.5438], ["N", 0.8306, 0.9993, 0.5451], ["N", 0.6645, 0.1676, 0.5439], ["N", 0.8335, 0.4997, 0.5458], ["N", 0.0, 0.8335, 0.5466], ["N", 0.9997, 0.3326, 0.5465], ["Ga", 0.1666, 0.6667, 0.506], ["Ga", 0.3329, 0.0002, 0.507], ["Ga", 0.1672, 0.1671, 0.5058], ["Ga", 0.3331, 0.4999, 0.5068], ["Ga", 0.5, 0.8337, 0.5073], ["Ga", 0.4993, 0.3327, 0.5072], ["Ga", 0.6668, 0.6668, 0.5059], ["Ga", 0.833, 0.9998, 0.5064], ["Ga", 0.6662, 0.1667, 0.506], ["Ga", 0.8335, 0.4999, 0.5066], ["Ga", 0.0004, 0.8335, 0.507], ["Ga", 0.0005, 0.3334, 0.507], ["N", 0.0, 0.5, 0.4937], ["N", 0.1667, 0.8333, 0.4937], ["N", 0.0, 0.0, 0.4937], ["N", 0.1667, 0.3333, 0.4937], ["N", 0.3333, 0.6667, 0.4937], ["N", 0.3333, 0.1667, 0.4937], ["N", 0.5, 0.5, 0.4937], ["N", 0.6667, 0.8333, 0.4937], ["N", 0.5, 0.0, 0.4937], ["N", 0.6667, 0.3333, 0.4937], ["N", 0.8333, 0.6667, 0.4937], ["N", 0.8333, 0.1667, 0.4937], ["Ga", 0.0, 0.5, 0.4548], ["Ga", 0.1667, 0.8333, 0.4548], ["Ga", 0.0, 0.0, 0.4548], ["Ga", 0.1667, 0.3333, 0.4548], ["Ga", 0.3333, 0.6667, 0.4548], ["Ga", 0.3333, 0.1667, 0.4548], ["Ga", 0.5, 0.5, 0.4548], ["Ga", 0.6667, 0.8333, 0.4548], ["Ga", 0.5, 0.0, 0.4548], ["Ga", 0.6667, 0.3333, 0.4548], ["Ga", 0.8333, 0.6667, 0.4548], ["Ga", 0.8333, 0.1667, 0.4548], ["N", 0.1667, 0.6667, 0.4421], ["N", 0.3333, 1.0, 0.4421], ["N", 0.1667, 0.1667, 0.4421], ["N", 0.3333, 0.5, 0.4421], ["N", 0.5, 0.8333, 0.4421], ["N", 0.5, 0.3333, 0.4421], ["N", 0.6667, 0.6667, 0.4421], ["N", 0.8333, 1.0, 0.4421], ["N", 0.6667, 0.1667, 0.4421], ["N", 0.8333, 0.5, 0.4421], ["N", 0.0, 0.8333, 0.4421], ["N", 1.0, 0.3333, 0.4421], ["Ga", 0.1667, 0.6667, 0.4031], ["Ga", 0.3333, 1.0, 0.4031], ["Ga", 0.1667, 0.1667, 0.4031], ["Ga", 0.3333, 0.5, 0.4031], ["Ga", 0.5, 0.8333, 0.4031], ["Ga", 0.5, 0.3333, 0.4031], ["Ga", 0.6667, 0.6667, 0.4031], ["Ga", 0.8333, 1.0, 0.4031], ["Ga", 0.6667, 0.1667, 0.4031], ["Ga", 0.8333, 0.5, 0.4031], ["Ga", 0.0, 0.8333, 0.4031], ["Ga", 1.0, 0.3333, 0.4031], ["N", 0.0, 0.5, 0.3904], ["N", 0.1667, 0.8333, 0.3904], ["N", 0.0, 0.0, 0.3904], ["N", 0.1667, 0.3333, 0.3904], ["N", 0.3333, 0.6667, 0.3904], ["N", 0.3333, 0.1667, 0.3904], ["N", 0.5, 0.5, 0.3904], ["N", 0.6667, 0.8333, 0.3904], ["N", 0.5, 0.0, 0.3904], ["N", 0.6667, 0.3333, 0.3904], ["N", 0.8333, 0.6667, 0.3904], ["N", 0.8333, 0.1667, 0.3904], ["Ga", 0.0, 0.5, 0.3515], ["Ga", 0.1667, 0.8333, 0.3515], ["Ga", 0.0, 0.0, 0.3515], ["Ga", 0.1667, 0.3333, 0.3515], ["Ga", 0.3333, 0.6667, 0.3515], ["Ga", 0.3333, 0.1667, 0.3515], ["Ga", 0.5, 0.5, 0.3515], ["Ga", 0.6667, 0.8333, 0.3515], ["Ga", 0.5, 0.0, 0.3515], ["Ga", 0.6667, 0.3333, 0.3515], ["Ga", 0.8333, 0.6667, 0.3515], ["Ga", 0.8333, 0.1667, 0.3515], ["N", 0.1667, 0.6667, 0.3387], ["N", 0.3333, 1.0, 0.3387], ["N", 0.1667, 0.1667, 0.3387], ["N", 0.3333, 0.5, 0.3387], ["N", 0.5, 0.8333, 0.3387], ["N", 0.5, 0.3333, 0.3387], ["N", 0.6667, 0.6667, 0.3387], ["N", 0.8333, 1.0, 0.3387], ["N", 0.6667, 0.1667, 0.3387], ["N", 0.8333, 0.5, 0.3387], ["N", 0.0, 0.8333, 0.3387], ["N", 1.0, 0.3333, 0.3387], ["H", 0.3333, 1.0, 0.3185], ["H", 0.1667, 0.1667, 0.3185], ["H", 0.3333, 0.5, 0.3185], ["H", 0.5, 0.8333, 0.3185], ["H", 0.6667, 0.6667, 0.3185], ["H", 0.6667, 0.1667, 0.3185], ["H", 0.8333, 0.5, 0.3185], ["H", 0.0, 0.8333, 0.3185], ["H", 1.0, 0.3333, 0.3185], ["Ga", 0.0001, 0.5003, 0.9995], ["Ga", 0.1647, 0.8326, 0.0016], ["Ga", 0.9999, 0.9948, 0.9977], ["Ga", 0.1649, 0.3354, 0.999], ["Ga", 0.3361, 0.6696, 0.0022], ["Ga", 0.3361, 0.1614, 0.9982], ["Ga", 0.4955, 0.4998, 0.0004], ["Ga", 0.6668, 0.8411, 0.9987], ["Ga", 0.4965, 0.9992, 0.0011], ["Ga", 0.6724, 0.3325, 0.9995], ["Ga", 0.8331, 0.6673, 0.0065], ["Ga", 0.8303, 0.1597, 0.9976], ["N", 0.1658, 0.665, 0.0129], ["N", 0.3306, 0.9986, 0.0144], ["N", 0.1688, 0.1677, 0.01], ["N", 0.3311, 0.4974, 0.0137], ["N", 0.5013, 0.8359, 0.0139], ["N", 0.5029, 0.3349, 0.0109], ["N", 0.6637, 0.6684, 0.0112], ["N", 0.8382, 0.9989, 0.0125], ["N", 0.6673, 0.1649, 0.0125], ["N", 0.8341, 0.5012, 0.0139], ["N", 0.998, 0.8327, 0.0145], ["N", 0.9963, 0.33, 0.0114], ["Ga", 0.1663, 0.6664, 0.0516], ["Ga", 0.3335, 0.0003, 0.0521], ["Ga", 0.167, 0.1668, 0.0502], ["Ga", 0.3322, 0.499, 0.052], ["Ga", 0.5005, 0.8344, 0.052], ["Ga", 0.5002, 0.3328, 0.0507], ["Ga", 0.6647, 0.6676, 0.0518], ["Ga", 0.8346, 0.0003, 0.0509], ["Ga", 0.6672, 0.1659, 0.0512], ["Ga", 0.8336, 0.4987, 0.0525], ["Ga", 0.0012, 0.8353, 0.0527], ["Ga", 0.999, 0.3319, 0.0507], ["N", 0.0, 0.5, 0.0644], ["N", 0.1667, 0.8333, 0.0644], ["N", 0.0, 0.0, 0.0644], ["N", 0.1667, 0.3333, 0.0644], ["N", 0.3333, 0.6667, 0.0644], ["N", 0.3333, 0.1667, 0.0644], ["N", 0.5, 0.5, 0.0644], ["N", 0.6667, 0.8333, 0.0644], ["N", 0.5, 0.0, 0.0644], ["N", 0.6667, 0.3333, 0.0644], ["N", 0.8333, 0.6667, 0.0644], ["N", 0.8333, 0.1667, 0.0644], ["Ga", 0.0, 0.5, 0.1033], ["Ga", 0.1667, 0.8333, 0.1033], ["Ga", 0.0, 0.0, 0.1033], ["Ga", 0.1667, 0.3333, 0.1033], ["Ga", 0.3333, 0.6667, 0.1033], ["Ga", 0.3333, 0.1667, 0.1033], ["Ga", 0.5, 0.5, 0.1033], ["Ga", 0.6667, 0.8333, 0.1033], ["Ga", 0.5, 0.0, 0.1033], ["Ga", 0.6667, 0.3333, 0.1033], ["Ga", 0.8333, 0.6667, 0.1033], ["Ga", 0.8333, 0.1667, 0.1033], ["N", 0.1667, 0.6667, 0.1161], ["N", 0.3333, 1.0, 0.1161], ["N", 0.1667, 0.1667, 0.1161], ["N", 0.3333, 0.5, 0.1161], ["N", 0.5, 0.8333, 0.1161], ["N", 0.5, 0.3333, 0.1161], ["N", 0.6667, 0.6667, 0.1161], ["N", 0.8333, 1.0, 0.1161], ["N", 0.6667, 0.1667, 0.1161], ["N", 0.8333, 0.5, 0.1161], ["N", 0.0, 0.8333, 0.1161], ["N", 1.0, 0.3333, 0.1161], ["Ga", 0.1667, 0.6667, 0.155], ["Ga", 0.3333, 1.0, 0.155], ["Ga", 0.1667, 0.1667, 0.155], ["Ga", 0.3333, 0.5, 0.155], ["Ga", 0.5, 0.8333, 0.155], ["Ga", 0.5, 0.3333, 0.155], ["Ga", 0.6667, 0.6667, 0.155], ["Ga", 0.8333, 1.0, 0.155], ["Ga", 0.6667, 0.1667, 0.155], ["Ga", 0.8333, 0.5, 0.155], ["Ga", 0.0, 0.8333, 0.155], ["Ga", 1.0, 0.3333, 0.155], ["N", 0.0, 0.5, 0.1677], ["N", 0.1667, 0.8333, 0.1677], ["N", 0.0, 0.0, 0.1677], ["N", 0.1667, 0.3333, 0.1677], ["N", 0.3333, 0.6667, 0.1677], ["N", 0.3333, 0.1667, 0.1677], ["N", 0.5, 0.5, 0.1677], ["N", 0.6667, 0.8333, 0.1677], ["N", 0.5, 0.0, 0.1677], ["N", 0.6667, 0.3333, 0.1677], ["N", 0.8333, 0.6667, 0.1677], ["N", 0.8333, 0.1667, 0.1677], ["Ga", 0.0, 0.5, 0.2067], ["Ga", 0.1667, 0.8333, 0.2067], ["Ga", 0.0, 0.0, 0.2067], ["Ga", 0.1667, 0.3333, 0.2067], ["Ga", 0.3333, 0.6667, 0.2067], ["Ga", 0.3333, 0.1667, 0.2067], ["Ga", 0.5, 0.5, 0.2067], ["Ga", 0.6667, 0.8333, 0.2067], ["Ga", 0.5, 0.0, 0.2067], ["Ga", 0.6667, 0.3333, 0.2067], ["Ga", 0.8333, 0.6667, 0.2067], ["Ga", 0.8333, 0.1667, 0.2067], ["N", 0.1667, 0.6667, 0.2194], ["N", 0.3333, 1.0, 0.2194], ["N", 0.1667, 0.1667, 0.2194], ["N", 0.3333, 0.5, 0.2194], ["N", 0.5, 0.8333, 0.2194], ["N", 0.5, 0.3333, 0.2194], ["N", 0.6667, 0.6667, 0.2194], ["N", 0.8333, 1.0, 0.2194], ["N", 0.6667, 0.1667, 0.2194], ["N", 0.8333, 0.5, 0.2194], ["N", 0.0, 0.8333, 0.2194], ["N", 1.0, 0.3333, 0.2194], ["H", 0.3333, 1.0, 0.2397], ["H", 0.1667, 0.1667, 0.2397], ["H", 0.3333, 0.5, 0.2397], ["H", 0.5, 0.8333, 0.2397], ["H", 0.6667, 0.6667, 0.2397], ["H", 0.6667, 0.1667, 0.2397], ["H", 0.8333, 0.5, 0.2397], ["H", 0.0, 0.8333, 0.2397], ["H", 1.0, 0.3333, 0.2397], ["O", 0.3995, 0.9113, 0.765], ["B", 0.3709, 0.6846, 0.6647], ["B", 0.3071, 0.6423, 0.7498], ["O", 0.1747, 0.5993, 0.7599], ["O", 0.0189, 0.463, 0.6632], ["B", 0.6644, 0.4024, 0.6793], ["B", 0.5033, 0.9476, 0.6512], ["B", 0.2131, 0.8712, 0.9197], ["O", 0.3697, 0.7496, 0.7325], ["O", 0.0199, 0.0575, 0.5916], ["O", 0.9155, 0.7425, 0.8225], ["O", 0.7204, 0.2976, 0.8384], ["O", 0.0344, 0.8337, 0.782], ["Ca", 0.8467, 0.5053, 0.6247], ["O", 0.8355, 0.4859, 0.9271], ["B", 0.0812, 0.9001, 0.9518], ["O", 0.7784, 0.1295, 0.8557], ["B", 0.2331, 0.0435, 0.8014], ["B", 0.7828, 0.2626, 0.8577], ["O", 0.2075, 0.7579, 0.9094], ["O", 0.5233, 0.1597, 0.7723], ["O", 0.1398, 0.9397, 0.6456], ["B", 0.9949, 0.8377, 0.6443], ["O", 0.2996, 0.5255, 0.9279], ["B", 0.9227, 0.974, 0.8599], ["B", 0.208, 0.2576, 0.6513], ["O", 0.9984, 0.0823, 0.8763], ["O", 0.1309, 0.9667, 0.7023], ["O", 0.251, 0.6066, 0.6804], ["B", 0.7039, 0.4655, 0.9227], ["O", 0.4473, 0.6265, 0.659], ["O", 0.006, 0.9561, 0.9625], ["B", 0.3134, 0.4601, 0.7743], ["O", 0.3499, 0.9839, 0.927], ["O", 0.1205, 0.981, 0.8193], ["B", 0.7701, 0.9508, 0.7078], ["O", 0.9113, 0.8472, 0.8637], ["O", 0.3518, 0.3245, 0.6494], ["O", 0.5278, 0.0666, 0.5942], ["Ca", 0.0393, 0.5284, 0.8959], ["O", 0.6334, 0.9783, 0.6457], ["B", 0.1679, 0.4121, 0.9343], ["B", 0.156, 0.1664, 0.6009], ["B", 0.8149, 0.0852, 0.8329], ["Ca", 0.8724, 0.157, 0.9009], ["O", 0.4553, 0.5077, 0.9627], ["O", 0.1617, 0.3592, 0.6549], ["O", 0.9683, 0.4305, 0.7807], ["O", 0.1833, 0.7914, 0.5936], ["O", 0.5851, 0.4367, 0.7375], ["O", 0.0781, 0.6721, 0.6879], ["B", 0.1638, 0.6602, 0.5958], ["O", 0.9995, 0.1631, 0.7491], ["O", 0.6862, 0.3094, 0.5955], ["O", 0.9107, 0.2267, 0.6496], ["O", 0.6515, 0.5233, 0.9409], ["O", 0.3604, 0.1375, 0.9629], ["Ca", 0.8255, 0.0197, 0.6233], ["O", 0.8179, 0.1212, 0.9622], ["B", 0.6506, 0.4649, 0.7601], ["O", 0.3064, 0.2151, 0.7064], ["B", 0.0699, 0.2568, 0.7323], ["O", 0.7236, 0.3502, 0.9647], ["O", 0.131, 0.1524, 0.6304], ["B", 0.132, 0.3932, 0.845], ["O", 0.1964, 0.3995, 0.9627], ["O", 0.4224, 0.3686, 0.9245], ["O", 0.3877, 0.8109, 0.6556], ["O", 0.1377, 0.1333, 0.6721], ["B", 0.3502, 0.2887, 0.8002], ["O", 0.939, 0.9284, 0.6481], ["O", 0.3743, 0.5705, 0.757], ["O", 0.1391, 0.4938, 0.8576], ["O", 0.276, 0.635, 0.5944], ["O", 0.7909, 0.8493, 0.7089], ["Ca", 0.9145, 0.7475, 0.6959], ["B", 0.7214, 0.9966, 0.95], ["B", 0.1133, 0.5832, 0.678], ["Ca", 0.3465, 0.4425, 0.6907], ["O", 0.8638, 0.9916, 0.8361], ["O", 0.3566, 0.6606, 0.9666], ["B", 0.3981, 0.8851, 0.7381], ["Ca", 0.9624, 0.6271, 0.7647], ["O", 0.8309, 0.5676, 0.7274], ["Ca", 0.3465, 0.5, 0.6214], ["O", 0.0278, 0.5434, 0.5947], ["O", 0.3903, 0.4069, 0.7844], ["O", 0.6542, 0.8687, 0.9636], ["O", 0.7477, 0.0519, 0.7062], ["O", 0.1445, 0.3551, 0.7166], ["B", 0.3884, 0.0406, 0.9525], ["O", 0.1033, 0.897, 0.9249], ["O", 0.9764, 0.5029, 0.9637], ["O", 0.414, 0.9735, 0.7185], ["O", 0.0554, 0.3519, 0.92], ["O", 0.4041, 0.2771, 0.8807], ["O", 0.9262, 0.7026, 0.6464], ["O", 0.1896, 0.31, 0.5941], ["B", 0.1931, 0.1026, 0.6963], ["O", 0.734, 0.6149, 0.8536], ["O", 0.7187, 0.4797, 0.7807], ["O", 0.1434, 0.8395, 0.9664], ["B", 0.0994, 0.4738, 0.7745], ["Ca", 0.4631, 0.188, 0.7292], ["O", 0.6218, 0.3894, 0.902], ["B", 0.847, 0.7304, 0.8469], ["O", 0.326, 0.9996, 0.7992], ["B", 0.0854, 0.0358, 0.6492], ["O", 0.6825, 0.9928, 0.9243], ["O", 0.6656, 0.3601, 0.6546], ["B", 0.4227, 0.0298, 0.7786], ["O", 0.5347, 0.5545, 0.5941], ["B", 0.0272, 0.3432, 0.6559], ["B", 0.6645, 0.1725, 0.5954], ["O", 0.8486, 0.334, 0.8798], ["B", 0.3338, 0.5355, 0.9557], ["O", 0.6975, 0.8027, 0.594], ["B", 0.6721, 0.6667, 0.5956], ["O", 0.817, 0.132, 0.8081], ["Ca", 0.595, 0.3953, 0.8505], ["O", 0.4714, 0.0508, 0.6572], ["O", 0.6728, 0.5233, 0.69], ["O", 0.7758, 0.1496, 0.5928], ["B", 0.847, 0.444, 0.9532], ["O", 0.3966, 0.2876, 0.8243], ["Ca", 0.212, 0.1641, 0.8573], ["Ca", 0.4463, 0.1966, 0.6292], ["O", 0.1287, 0.29, 0.833], ["Ca", 0.2678, 0.8923, 0.6822], ["Ca", 0.0149, 0.1446, 0.7934], ["B", 0.5098, 0.4645, 0.9421], ["O", 0.2791, 0.1502, 0.5948], ["Ca", 0.7414, 0.2751, 0.7951], ["B", 0.476, 0.3389, 0.9021], ["O", 0.4648, 0.9891, 0.9653], ["O", 0.1741, 0.4061, 0.7815], ["Ca", 0.7151, 0.1716, 0.6741], ["O", 0.2485, 0.1623, 0.7882], ["Ca", 0.4447, 0.8294, 0.9315], ["B", 0.7065, 0.48, 0.7157], ["O", 0.6702, 0.3341, 0.703], ["O", 0.7795, 0.6365, 0.5938], ["B", 0.0181, 0.8454, 0.8078]]}, "definitions": "The barrier for holes is the channel's valence edge less the insulator's, and that for electrons is the insulator's conduction edge less the channel's. By our own rule, the glass's valence edge passes over one filled level for every 20 anions, which in oxides usually puts it 0.2 to 0.7 eV under the highest, and with nitrogen can put it further. Its conduction edge passes over up to as many empty levels that are spread over fewer than ten atoms.", "run_times": ["r²SCAN and HSE06 on the channel's crystal (4 atoms): 11 s on 16 vCPUs (Intel Xeon).", "melt, quench and vibrations of the glass with PET-MAD, 6 runs (127 atoms): 3,410 to 4,682 s each on 4 vCPUs (AMD EPYC).", "r²SCAN relaxation of the glass in the DFT code, 6 runs (127 atoms): 253 to 1,077 s each on 16 vCPUs (AMD EPYC, Intel Xeon).", "levels of the glass in the DFT code, once with HSE06 and twice with dielectric-dependent PBE0, 6 runs (127 atoms): 277 to 637 s each on 16 vCPUs (AMD EPYC, Intel Xeon).", "melt and quench of the insulator on the channel with PET-MAD, 10 runs (311 atoms): 956 to 3,292 s each on 16 vCPUs (AMD EPYC, Intel Xeon).", "r²SCAN relaxation of the stack in the DFT code, 10 runs (401 atoms): 526 to 1,733 s each on 16 vCPUs (AMD EPYC, Intel Xeon)."]}